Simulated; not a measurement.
{"formula": "ZnInAsTe", "space_group": "R3m", "property": "point defect", "of": {"defect": "O on As's site"}, "method": {"name": "r²SCAN+rVV10 supercell at one k-point, searched from several starting structures in PBEsol, corrected for its size, and set against HSE06's band edges", "program": "VASP 6.6.1, with our DFT code for the band edges and the permittivity, and pydefect 0.10.1 for the correction", "known_error": "Twenty donors' levels were 0.15 eV from measured ones on average, but the seven deeper than 0.1 eV were 0.4 off and the worst 1.4; formation energies were 0.5 eV off for Schottky and Frenkel pairs, nearly all in halides, and a like calculation of neutral oxygen vacancies was 0.8 eV off."}, "notes": ["Charges from +1 to −3 were calculated, in a supercell of 48 atoms whose images lie 11.4 Å apart. There, at one mean-value k-point, away from Γ, VASP relaxed 19 defect structures with PBEsol, and then, with r²SCAN+rVV10, the best at each charge that the defect held. A relaxation stops, often at its first step in the second functional, once it is predicted to gain under 4 meV more in the first or 8 meV in the second, and that gain is counted. One that runs out of steps may have up to 50 meV left. The size correction (after Kumagai and Oba) uses a static permittivity of 12.9.", "O₂ is taken as no richer than at 1000 K and 1 bar, and all else is at 0 K.", "The remaining notes are on the crystal's structure and ground state.", "Without spin–orbit coupling, a narrow gap in r²SCAN+rVV10 of a compound of Sb, Te, Hg or Tl can be too wide as well as too narrow.", "With spin–orbit coupling a gap in r²SCAN+rVV10 is usually too narrow, so it needn't be nearer the real one than the gap without."], "caution": "Some of these results are doubtful; see the notes after them.", "values": {"host_band_gap_eV": 1.01, "stable_charges": [1, 0, -1], "transition_levels": [{"charges": "+1/0", "above_valence_band_eV": 0.87, "below_conduction_band_eV": 0.14}, {"charges": "0/-1", "above_valence_band_eV": 0.96, "below_conduction_band_eV": 0.05}], "formation_energy_with_fermi_level_at_valence_band_top_eV": {"+1": 1.1, "0": 1.97, "-1": 2.93, "-2": 4.83}, "formation_energy_with_fermi_level_in_mid_gap_eV": 1.61, "growth_for_these_energies": {"favours_the_defect": "most", "chemical_potentials_from_elements_at_0_K_eV": {"O": -3.18, "As": -0.72}, "in_equilibrium_with": ["the phases into which the crystal would decompose, in its place", "elemental In", "solid InAs from the Materials Project", "solid In₂O₃ from the Materials Project"]}, "unpaired_electrons": {"+1": 0, "0": 1, "-1": 0}}, "structure": {"cell": {"a": 4.303, "c": 21.095}, "sites": [["Zn", "3a", 0, 0, 0], ["In", "3a", 0, 0, 0.4875], ["As", "3a", 0, 0, 0.1149], ["Te", "3a", 0, 0, 0.6227]], "relaxed_in": "r²SCAN+rVV10", "starting_structure": "a calculated one, made by putting other elements into a structure from the Materials Project or the Crystallography Open Database and relaxing it with the learned potential PET-OMat"}, "ground_state": {"method": "r²SCAN+rVV10", "program": "our DFT code", "energy_above_hull_meV_per_atom": 10, "magnetic_order": "none"}, "notes_on_the_results": {"notes": ["Aligned by the mean electrostatic potential, HSE06's valence-band top lies 0.20 eV below r²SCAN+rVV10's, and its conduction-band bottom 0.16 eV above r²SCAN+rVV10's, whose gap is 0.66 eV with the supercell's settings. These values leave out spin–orbit coupling, which narrows the ground state's gap by 0.19 eV. Unless it is said below, a deep level stays put while those edges move, so its depth changes by that edge's shift.", "At a charge of +1, it has 1 Zn at 2.10 Å and 3 In at 2.32 Å, where As had 1 Zn at 2.42 Å and 3 In at 2.62 Å. At a charge of 0, with one unpaired electron and 48% of the atoms' spin on three In, one O and two As, it has 1 Zn at 2.08 Å and 3 In at 2.29 Å, where As had 1 Zn at 2.42 Å and 3 In at 2.62 Å. At a charge of −1, it has 1 Zn at 1.97 Å and 3 In at 2.13 to 2.52 Å, where As had 1 Zn at 2.42 Å and 3 In at 2.62 Å, and lies 0.6 Å off the site.", "These energies put the crystal 10 meV per atom above its competing phases of other formulas, which is within the functional's error, so it is taken as level with them, which narrows the chemical potentials' range or fixes them.", "With the Fermi level at the valence-band top, the formation energy is 6.42 eV at a charge of −3. By these runs that charge is never stable, and in a larger cell the defect may not keep it.", "At a charge of −2, where it isn't stable, the last carriers may be the band's own, which only so small a cell holds near the defect. The level (0/−1) lies inside r²SCAN's own conduction band, and would leave the gap if it moved with that edge to HSE06's. The level (0/−1) lies so near the conduction-band bottom that the charge −1 may not be stable. The charge 0 is stable by only 0.05 eV, which is within this method's error, so it may not be stable at all. Only the nearest neighbours are listed, so longer bonds may be left out."]}, "run_times": {"this_property": ["Our DFT code, r²SCAN single point, 2 runs (4 atoms): 5 s (108 k-points) and 6 s (392 k-points) on 4 vCPUs.", "Our DFT code, r²SCAN single point with band energies, 5 runs (4 atoms, 196 k-points): from 7 s (bands at 4 k-points) to 19 s (bands at 150 k-points) on 4 vCPUs, summing to 52 s.", "Our DFT code, HSE06 single point with band energies (4 atoms, 196 k-points, bands at 2 k-points): 53 s on 16 vCPUs (AMD EPYC).", "Our DFT code, r²SCAN DFPT Γ-point phonons, permittivity and Born charges with their ground state (4 atoms, 392 k-points, further k-points of its own for the field's response): 73 s on 16 vCPUs (AMD EPYC).", "pydefect, finite-size charge corrections, 20 runs: 2 to 3 s each on 4 vCPUs (AMD EPYC), summing to 41 s.", "Its runs, timed or not, include those on the perfect crystal, and any on an element, but not those behind its hull of competing phases."]}}